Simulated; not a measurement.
{"subject": "Diffusion of Si along the Σ5 (001) twist boundary of Cu (fcc)", "series": ["Solutes and the host's own atoms diffusing along the Σ5 (001) twist boundary of Cu (fcc), in which the moving element changes", "Diffusion of Si along grain boundaries of Cu (fcc), in which the boundary changes", "Diffusion of Si along the Σ5 (001) twist boundary of metals, in which the host changes"], "method": "Plane-wave PAW r²SCAN, at a cutoff of 450 eV, with no spin–orbit coupling, zero-point energy, tunnelling or entropy. The periodic cell has 150 sites and one defect, 8.0 Å from its images. Its size is fixed, as are the atoms at its second boundary, 14.6 Å away on one side and 12.8 Å on the other side. The perfect crystal's cell has 108 sites, and meshes that are about as dense. A learned potential proposed the defect's forms and the hops between them, some of several atoms at once, within about 4.5 Å of the boundary. An optimiser of ours then relaxed on r²SCAN's forces the forms that might be lowest, and the forms and saddles of the lowest routes, aiming at 0.03 eV/Å, on 6 k-points and with a Gaussian smearing of 0.25 eV. Those runs had no spin. It passed by those of the host's hops that the potential, corrected by the case's DFT results, put about 0.3 eV or more under their route's top. Hops in which atoms pass from site to site in a ring round the cell were left out. Each relaxed hop was traced from end to end, in steps that move no atom by more than about 1 Å, so a short one may have no points but its ends and its top. No frequencies were calculated. Each energy is a single point on 33 k-points, with a search for lower electronic states, extrapolated from a smearing of 0.15 eV. There the program solves a few k-points and interpolates to the rest, and the search's trials take a coarser mesh. The other methods are such single points on r²SCAN's deciding structures, on 33 k-points, scaled to their own volume of Cu: PBEsol (360 eV, lengths × 0.9964) and RPBE (360 eV, lengths × 1.0269). Lengths, charges and moments are r²SCAN's. A route is a chain of hops that carries Si on without end, at least partly along the named direction, and its migration barrier is its highest point over that defect's lowest form. A guest and its vacancy or extra atom travel together, within about half the cell's width, so routes on which they part are left out. Each activation energy counts from the lowest state in its own cell, so where the boundary binds the mover it can have a higher one than the crystal and still carry more. An activation energy adds the cost of forming that defect from the lowest state of Si in the same cell, with the host's atoms taken from or given to the perfect crystal.", "known_errors": "In random cases without a gap, a second search, twice as hard and on another potential, changed the easiest direction's value by 0.03 eV on average (2% of the mean value), and by over 0.1 eV in 4 of 32, and the other direction's by 0.02 eV on average (1% of the mean value), and by over 0.1 eV in 3 of 32. In tests, mostly of metals' grain boundaries, a new search in a cell of about twice the area changed the easiest direction's value by 0.15 eV on average (8% of the mean value), and by over 0.1 eV in 7 of 12, and the other direction's by 0.13 eV on average (6% of the mean value), and by over 0.1 eV in 3 of 11. One ordered boundary or interface at 0 K isn't a real one, which is more disordered and has many routes.", "lab_check": "This sort missed its lab check, of activation energies in metals. Differences between guests in one metal were off by 0.41 eV, or 148% of their measured size. Differences between metals' self-diffusion were off by 0.50 eV, or 54% of their measured size. Most guests' measurements are of the triple product, which includes segregation, and were compared with the route's top over the guest in the perfect crystal. The median of three of our higher-energy boundaries stood for a polycrystal. Each was taken in its easiest direction, though a real polycrystal needs the harder ones too.", "clean_boundary": {"method": "r²SCAN", "crystal": "fcc", "sigma": 5, "disorientation_deg": 36.87, "energy_J_m2": 0.824, "excess_volume_A": 0.3, "work_of_separation_J_m2": 2.66, "roomiest_hole_radius_A": 1.87, "roomiest_hole_radius_in_the_bulk_A": 1.79, "repeat_in_coincidence_cells": 1, "found_by": "A search of 11,328 trials on interatomic potentials, ranked by the learned PET-MAD, varied the grains' slide, the boundary's number of atoms and its repeat, at the crystal's composition. r²SCAN relaxed the lowest candidates, and this is the lowest of those that ended soundly, or the simplest that ties with it. Another form lies within 3% of its energy."}, "doubts": ["Some of these results are doubtful; see the notes after them."], "in_the_perfect_crystal": [{"defect": "Si on a site", "searched": {"PET-MAD": {"starts": 5, "forms": 1}, "r²SCAN": {"forms": 1}}, "forms": [{"form": "A", "Si": {"neighbours_A": {"Cu": [2.52, 2.52, 2.52, 2.52, 2.52, 2.52, 2.52, 2.52, 2.52, 2.52, 2.52, 2.52]}, "next_atom_beyond_those_A": 3.6, "Voronoi_volume_A3": 11.3, "from_the_nearest_Cu_site_A": 0.0, "Bader_charge_e": 0.1}, "over_the_lowest_form_eV": {"r²SCAN": 0.0}}], "lowest_form_over_the_lowest_state_of_Si_here_eV": {"r²SCAN": 0.0, "PBEsol": 0.0, "RPBE": 0.0}}, {"defect": "Si in place of Cu, with one Cu vacancy", "searched": {"PET-MAD": {"starts": 20, "forms": 6, "paths": 10}, "r²SCAN": {"forms": 3, "paths": 2}}, "forms": [{"form": "A", "Si": {"neighbours_A": {"Cu": [2.48, 2.48, 2.48, 2.48, 2.51, 2.52, 2.52, 2.52, 2.52, 2.52, 2.53]}, "next_atom_beyond_those_A": 3.58, "Voronoi_volume_A3": 11.9, "from_the_nearest_Cu_site_A": 0.01, "Bader_charge_e": 0.11}, "emptiest_Cu_site_before_it_was_emptied": {"neighbours_A": {"Cu": [2.53, 2.53, 2.53, 2.53, 2.53, 2.53, 2.53, 2.53, 2.53, 2.53, 2.53, 2.53]}, "next_atom_beyond_those_A": 3.58, "Voronoi_volume_A3": 11.4}, "nearest_atom_to_that_site_now_A": 2.47, "Si_to_that_A": 2.52, "over_the_lowest_form_eV": {"r²SCAN": 0.0}}, {"form": "B", "Si": {"neighbours_A": {"Cu": [2.5, 2.5, 2.5, 2.5, 2.51, 2.51, 2.52, 2.52, 2.53, 2.53, 2.53, 2.53]}, "next_atom_beyond_those_A": 3.6, "Voronoi_volume_A3": 11.3, "from_the_nearest_Cu_site_A": 0.03, "Bader_charge_e": 0.09}, "emptiest_Cu_site_before_it_was_emptied": {"neighbours_A": {"Cu": [2.53, 2.53, 2.53, 2.53, 2.53, 2.53, 2.53, 2.53, 2.53, 2.53, 2.53, 2.53]}, "next_atom_beyond_those_A": 3.58, "Voronoi_volume_A3": 11.4}, "nearest_atom_to_that_site_now_A": 2.49, "Si_to_that_A": 3.54, "over_the_lowest_form_eV": {"r²SCAN": 0.04}}], "lowest_form_over_the_lowest_state_of_Si_here_eV": {"r²SCAN": 1.04, "PBEsol": 1.14, "RPBE": 0.91}, "main_hops": [{"hop": 1, "between_forms": ["A", "A"], "atoms_that_move_A": [["Cu", 2.42]], "Cu_at_the_top": {"neighbours_A": {"Si": [2.29], "Cu": [2.33, 2.35, 2.36, 2.67, 2.67, 2.76, 2.76]}, "next_atom_beyond_those_A": 3.26, "Voronoi_volume_A3": 14.3, "Bader_charge_e": 0.02}, "top_over_its_two_ends_eV": {"r²SCAN": [0.69, 0.69]}, "top_over_the_lowest_form_eV": {"r²SCAN": 0.69}}, {"hop": 2, "between_forms": ["A", "A"], "atoms_that_move_A": [["Si", 2.52]], "Si_at_the_top": {"neighbours_A": {"Cu": [2.28, 2.29, 2.29, 2.29, 2.72, 2.72, 2.72, 2.73]}, "next_atom_beyond_those_A": 3.33, "Voronoi_volume_A3": 14.1, "Bader_charge_e": 0.31}, "top_over_its_two_ends_eV": {"r²SCAN": [0.77, 0.77]}, "top_over_the_lowest_form_eV": {"r²SCAN": 0.77}}], "lowest_route_in_any_direction": {"hops_in_a_repeat": 4, "repeat_A": 2.53, "highest_hop": 2, "migration_barrier_eV": {"r²SCAN": 0.77, "PBEsol": 0.73, "RPBE": 0.65}}}, {"defect": "Si as an interstitial, or on a site beside an interstitial Cu atom", "not_calculated": "The learned potential put this defect's forms, and any routes that it found, over 1 eV above another's."}], "at_the_boundary": [{"defect": "Si on a site", "searched": {"PET-MAD": {"starts": 36, "forms": 20}, "r²SCAN": {"forms": 10}}, "forms": [{"form": "A", "Si": {"height_A": 1.16, "neighbours_A": {"Cu": [2.32, 2.42, 2.43, 2.45, 2.45, 2.47, 2.48, 2.49, 2.58, 2.63]}, "next_atom_beyond_those_A": 3.35, "Voronoi_volume_A3": 11.7, "from_the_nearest_Cu_site_A": 0.09, "Bader_charge_e": 0.16}, "over_the_lowest_form_eV": {"r²SCAN": 0.0}}], "lowest_form_over_the_lowest_state_of_Si_here_eV": {"r²SCAN": 0.0, "PBEsol": 0.0, "RPBE": 0.0}}, {"defect": "Si in place of Cu, with one Cu vacancy", "searched": {"PET-MAD": {"starts": 292, "forms": 289, "paths": 442}, "r²SCAN": {"forms": 49, "paths": 21, "further_tops_looked_at": 30}}, "forms": [{"form": "A", "Si": {"height_A": 1.08, "neighbours_A": {"Cu": [2.33, 2.43, 2.45, 2.46, 2.46, 2.47, 2.47, 2.52, 2.54, 2.63]}, "next_atom_beyond_those_A": 3.46, "Voronoi_volume_A3": 11.8, "from_the_nearest_Cu_site_A": 0.19, "Bader_charge_e": 0.12}, "emptiest_Cu_site_before_it_was_emptied": {"height_A": 1.08, "neighbours_A": {"Cu": [2.35, 2.47, 2.47, 2.47, 2.5, 2.51, 2.52, 2.53, 2.6, 2.61]}, "next_atom_beyond_those_A": 3.19, "Voronoi_volume_A3": 12.2}, "nearest_atom_to_that_site_now_A": 1.43, "Si_to_that_A": 3.32, "host_atoms_well_off_their_sites": 1, "over_the_lowest_form_eV": {"r²SCAN": 0.0}}, {"form": "B", "Si": {"height_A": 1.19, "neighbours_A": {"Cu": [2.29, 2.38, 2.42, 2.44, 2.45, 2.45, 2.46, 2.5, 2.56]}, "next_atom_beyond_those_A": 2.91, "Voronoi_volume_A3": 11.6, "from_the_nearest_Cu_site_A": 0.22, "Bader_charge_e": 0.16}, "emptiest_Cu_site_before_it_was_emptied": {"height_A": 1.08, "neighbours_A": {"Cu": [2.35, 2.47, 2.47, 2.47, 2.5, 2.51, 2.52, 2.53, 2.6, 2.61]}, "next_atom_beyond_those_A": 3.19, "Voronoi_volume_A3": 12.2}, "nearest_atom_to_that_site_now_A": 1.3, "Si_to_that_A": 3.64, "host_atoms_well_off_their_sites": 2, "over_the_lowest_form_eV": {"r²SCAN": 0.03}}, {"form": "C", "Si": {"height_A": 0.57, "neighbours_A": {"Cu": [2.29, 2.38, 2.42, 2.44, 2.45, 2.45, 2.45, 2.5, 2.56]}, "next_atom_beyond_those_A": 2.91, "Voronoi_volume_A3": 11.6, "from_the_nearest_Cu_site_A": 1.23, "Bader_charge_e": 0.16}, "emptiest_Cu_site_before_it_was_emptied": {"height_A": 1.08, "neighbours_A": {"Cu": [2.35, 2.47, 2.47, 2.47, 2.5, 2.51, 2.52, 2.53, 2.6, 2.61]}, "next_atom_beyond_those_A": 3.19, "Voronoi_volume_A3": 12.2}, "nearest_atom_to_that_site_now_A": 1.66, "Si_to_that_A": 4.06, "host_atoms_well_off_their_sites": 4, "over_the_lowest_form_eV": {"r²SCAN": 0.03}}, {"form": "D", "Si": {"height_A": 1.1, "neighbours_A": {"Cu": [2.29, 2.41, 2.42, 2.42, 2.46, 2.46, 2.48, 2.58, 2.74, 2.85]}, "next_atom_beyond_those_A": 3.47, "Voronoi_volume_A3": 12.4, "from_the_nearest_Cu_site_A": 0.11, "Bader_charge_e": 0.15}, "emptiest_Cu_site_before_it_was_emptied": {"height_A": 1.08, "neighbours_A": {"Cu": [2.35, 2.47, 2.47, 2.47, 2.5, 2.51, 2.52, 2.53, 2.6, 2.61]}, "next_atom_beyond_those_A": 3.19, "Voronoi_volume_A3": 12.2}, "nearest_atom_to_that_site_now_A": 1.35, "Si_to_that_A": 3.7, "host_atoms_well_off_their_sites": 2, "over_the_lowest_form_eV": {"r²SCAN": 0.07}}, {"form": "E", "Si": {"height_A": 0.66, "neighbours_A": {"Cu": [2.29, 2.41, 2.42, 2.42, 2.46, 2.46, 2.47, 2.57, 2.75, 2.87]}, "next_atom_beyond_those_A": 3.45, "Voronoi_volume_A3": 12.4, "from_the_nearest_Cu_site_A": 1.11, "Bader_charge_e": 0.15}, "emptiest_Cu_site_before_it_was_emptied": {"height_A": 1.08, "neighbours_A": {"Cu": [2.35, 2.47, 2.47, 2.47, 2.51, 2.51, 2.52, 2.54, 2.61, 2.62]}, "next_atom_beyond_those_A": 3.17, "Voronoi_volume_A3": 12.2}, "nearest_atom_to_that_site_now_A": 2.01, "Si_to_that_A": 2.23, "host_atoms_well_off_their_sites": 3, "over_the_lowest_form_eV": {"r²SCAN": 0.07}}, {"form": "F", "Si": {"height_A": 0.67, "neighbours_A": {"Cu": [2.29, 2.42, 2.42, 2.43, 2.46, 2.46, 2.48, 2.59, 2.72, 2.85]}, "next_atom_beyond_those_A": 3.47, "Voronoi_volume_A3": 12.4, "from_the_nearest_Cu_site_A": 1.07, "Bader_charge_e": 0.15}, "emptiest_Cu_site_before_it_was_emptied": {"height_A": 1.08, "neighbours_A": {"Cu": [2.35, 2.47, 2.47, 2.47, 2.5, 2.51, 2.52, 2.53, 2.6, 2.61]}, "next_atom_beyond_those_A": 3.19, "Voronoi_volume_A3": 12.2}, "nearest_atom_to_that_site_now_A": 1.95, "Si_to_that_A": 2.24, "host_atoms_well_off_their_sites": 3, "over_the_lowest_form_eV": {"r²SCAN": 0.07}}, {"form": "G", "Si": {"height_A": 1.11, "neighbours_A": {"Cu": [2.29, 2.41, 2.42, 2.42, 2.46, 2.46, 2.47, 2.57, 2.74, 2.89]}, "next_atom_beyond_those_A": 3.46, "Voronoi_volume_A3": 12.4, "from_the_nearest_Cu_site_A": 0.11, "Bader_charge_e": 0.15}, "emptiest_Cu_site_before_it_was_emptied": {"height_A": 1.08, "neighbours_A": {"Cu": [2.35, 2.47, 2.47, 2.47, 2.51, 2.51, 2.52, 2.53, 2.6, 2.61]}, "next_atom_beyond_those_A": 3.19, "Voronoi_volume_A3": 12.2}, "nearest_atom_to_that_site_now_A": 1.33, "Si_to_that_A": 3.7, "host_atoms_well_off_their_sites": 2, "over_the_lowest_form_eV": {"r²SCAN": 0.09}}], "lowest_form_over_the_lowest_state_of_Si_here_eV": {"r²SCAN": 0.47, "PBEsol": 0.55, "RPBE": 0.4}, "main_hops": [{"hop": 1, "between_forms": ["one that isn't listed", "one that isn't listed"], "atoms_that_move_A": [["Cu", 1.88], ["Cu", 1.16], ["Si", 1.01]], "Si_at_the_top": {"height_A": 0.93, "neighbours_A": {"Cu": [2.32, 2.38, 2.42, 2.47, 2.5, 2.54, 2.58, 2.69, 2.73, 2.8, 2.93]}, "next_atom_beyond_those_A": 3.11, "Voronoi_volume_A3": 12.3, "Bader_charge_e": 0.12}, "top_over_the_lowest_form_eV": {"r²SCAN": 0.38}}, {"hop": 2, "between_forms": ["one that isn't listed", "one that isn't listed"], "atoms_that_move_A": [["Cu", 1.85], ["Cu", 1.32], ["Si", 1.22]], "Si_at_the_top": {"height_A": 0.92, "neighbours_A": {"Cu": [2.32, 2.37, 2.41, 2.47, 2.49, 2.51, 2.58, 2.66, 2.76, 2.86]}, "next_atom_beyond_those_A": 2.98, "Voronoi_volume_A3": 12.3, "Bader_charge_e": 0.13}, "top_over_the_lowest_form_eV": {"r²SCAN": 0.38}}, {"hop": 3, "between_forms": ["one that isn't listed", "one that isn't listed"], "atoms_that_move_A": [["Cu", 1.9], ["Cu", 1.22], ["Si", 1.02]], "Si_at_the_top": {"height_A": 0.93, "neighbours_A": {"Cu": [2.32, 2.38, 2.42, 2.47, 2.49, 2.53, 2.56, 2.69, 2.74, 2.82]}, "next_atom_beyond_those_A": 2.96, "Voronoi_volume_A3": 12.3, "Bader_charge_e": 0.12}, "top_over_the_lowest_form_eV": {"r²SCAN": 0.41}}, {"hop": 4, "between_forms": ["E", "D"], "atoms_that_move_A": [["Si", 2.13]], "Si_at_the_top": {"height_A": 0.88, "neighbours_A": {"Cu": [2.27, 2.27, 2.37, 2.37, 2.54, 2.55, 2.55]}, "next_atom_beyond_those_A": 3.15, "Voronoi_volume_A3": 13.0, "Bader_charge_e": 0.24}, "top_over_its_two_ends_eV": {"r²SCAN": [0.35, 0.36]}, "top_over_the_lowest_form_eV": {"r²SCAN": 0.43}}, {"hop": 5, "between_forms": ["F", "G"], "atoms_that_move_A": [["Si", 2.14]], "Si_at_the_top": {"height_A": 0.88, "neighbours_A": {"Cu": [2.27, 2.27, 2.36, 2.37, 2.53, 2.56, 2.56]}, "next_atom_beyond_those_A": 3.15, "Voronoi_volume_A3": 13.0, "Bader_charge_e": 0.24}, "top_over_its_two_ends_eV": {"r²SCAN": [0.37, 0.36]}, "top_over_the_lowest_form_eV": {"r²SCAN": 0.44}}], "lowest_route_along_[310]": {"hops_in_a_repeat": 12, "repeat_A": {"[310]": 5.65, "[-130]": 0.0}, "highest_hop": 5, "migration_barrier_eV": {"r²SCAN": 0.44, "PBEsol": 0.39, "RPBE": 0.37}}, "lowest_route_along_[-130]": {"hops_in_a_repeat": 11, "repeat_A": {"[310]": 0.0, "[-130]": 5.65}, "highest_hop": 4, "migration_barrier_eV": {"r²SCAN": 0.43, "PBEsol": 0.37, "RPBE": 0.37}}}, {"defect": "Si as an interstitial, or on a site beside an interstitial Cu atom", "searched": {"PET-MAD": {"starts": 262, "forms": 145, "paths": 616}, "r²SCAN": {"forms": 37, "paths": 19, "further_tops_looked_at": 42}}, "forms": [{"form": "A", "Si": {"height_A": 1.43, "neighbours_A": {"Cu": [2.22, 2.28, 2.29, 2.33, 2.33, 2.34, 2.39, 2.44, 2.46]}, "next_atom_beyond_those_A": 3.2, "Voronoi_volume_A3": 10.3, "from_the_nearest_Cu_site_A": 0.55, "Bader_charge_e": 0.26}, "Cu_atom_farthest_off_a_site": {"height_A": 0.6, "neighbours_A": {"Si": [2.22], "Cu": [2.35, 2.35, 2.38, 2.4, 2.41, 2.61, 2.7, 2.79]}, "next_atom_beyond_those_A": 2.97, "Voronoi_volume_A3": 11.7, "from_the_nearest_Cu_site_A": 1.41}, "Si_to_that_A": 2.22, "host_atoms_well_off_their_sites": 6, "over_the_lowest_form_eV": {"r²SCAN": 0.0}}, {"form": "B", "Si": {"height_A": 1.43, "neighbours_A": {"Cu": [2.22, 2.28, 2.29, 2.33, 2.33, 2.34, 2.39, 2.44, 2.46]}, "next_atom_beyond_those_A": 3.2, "Voronoi_volume_A3": 10.3, "from_the_nearest_Cu_site_A": 0.55, "Bader_charge_e": 0.26}, "Cu_atom_farthest_off_a_site": {"height_A": 0.61, "neighbours_A": {"Si": [2.22], "Cu": [2.34, 2.35, 2.38, 2.4, 2.42, 2.62, 2.72, 2.82]}, "next_atom_beyond_those_A": 2.96, "Voronoi_volume_A3": 11.8, "from_the_nearest_Cu_site_A": 1.39}, "Si_to_that_A": 2.22, "host_atoms_well_off_their_sites": 6, "over_the_lowest_form_eV": {"r²SCAN": 0.01}}, {"form": "C", "Si": {"height_A": 0.33, "neighbours_A": {"Cu": [2.24, 2.3, 2.31, 2.33, 2.34, 2.35, 2.37, 2.4, 2.43]}, "next_atom_beyond_those_A": 3.2, "Voronoi_volume_A3": 10.2, "from_the_nearest_Cu_site_A": 1.46, "Bader_charge_e": 0.25}, "host_atoms_well_off_their_sites": 1, "over_the_lowest_form_eV": {"r²SCAN": 0.03}}, {"form": "D", "Si": {"height_A": 0.32, "neighbours_A": {"Cu": [2.23, 2.29, 2.31, 2.32, 2.32, 2.33, 2.37, 2.41, 2.43]}, "next_atom_beyond_those_A": 3.17, "Voronoi_volume_A3": 10.1, "from_the_nearest_Cu_site_A": 1.54, "Bader_charge_e": 0.26}, "host_atoms_well_off_their_sites": 1, "over_the_lowest_form_eV": {"r²SCAN": 0.04}}, {"form": "E", "Si": {"height_A": 0.34, "neighbours_A": {"Cu": [2.24, 2.3, 2.31, 2.33, 2.34, 2.35, 2.37, 2.4, 2.43]}, "next_atom_beyond_those_A": 3.2, "Voronoi_volume_A3": 10.2, "from_the_nearest_Cu_site_A": 1.45, "Bader_charge_e": 0.25}, "host_atoms_well_off_their_sites": 1, "over_the_lowest_form_eV": {"r²SCAN": 0.05}}, {"form": "F", "Si": {"height_A": 1.42, "neighbours_A": {"Cu": [2.2, 2.27, 2.31, 2.33, 2.35, 2.38, 2.46, 2.48, 2.48]}, "next_atom_beyond_those_A": 3.13, "Voronoi_volume_A3": 10.5, "from_the_nearest_Cu_site_A": 0.58, "Bader_charge_e": 0.3}, "Cu_atom_farthest_off_a_site": {"height_A": 0.62, "neighbours_A": {"Si": [2.2], "Cu": [2.3, 2.33, 2.41, 2.43, 2.49, 2.49, 2.56, 2.7]}, "next_atom_beyond_those_A": 2.83, "Voronoi_volume_A3": 11.4, "from_the_nearest_Cu_site_A": 1.28}, "Si_to_that_A": 2.2, "host_atoms_well_off_their_sites": 3, "over_the_lowest_form_eV": {"r²SCAN": 0.23}}, {"form": "G", "Si": {"height_A": 1.42, "neighbours_A": {"Cu": [2.2, 2.27, 2.31, 2.33, 2.34, 2.38, 2.47, 2.48, 2.48]}, "next_atom_beyond_those_A": 3.1, "Voronoi_volume_A3": 10.5, "from_the_nearest_Cu_site_A": 0.6, "Bader_charge_e": 0.3}, "Cu_atom_farthest_off_a_site": {"height_A": 0.61, "neighbours_A": {"Si": [2.2], "Cu": [2.3, 2.33, 2.42, 2.44, 2.48, 2.48, 2.55, 2.69]}, "next_atom_beyond_those_A": 2.82, "Voronoi_volume_A3": 11.4, "from_the_nearest_Cu_site_A": 1.3}, "Si_to_that_A": 2.2, "host_atoms_well_off_their_sites": 3, "over_the_lowest_form_eV": {"r²SCAN": 0.24}}], "lowest_form_over_the_lowest_state_of_Si_here_eV": {"r²SCAN": 0.36, "PBEsol": 0.43, "RPBE": 0.26}, "main_hops": [{"hop": 1, "between_forms": ["one that isn't listed", "one that isn't listed"], "atoms_that_move_A": [["Cu", 2.12], ["Cu", 2.07], ["Si", 1.98], ["Cu", 1.84], ["Cu", 1.6]], "Si_at_the_top": {"height_A": 0.89, "neighbours_A": {"Cu": [2.31, 2.34, 2.36, 2.36, 2.39, 2.46, 2.6, 2.62, 2.67, 2.71]}, "next_atom_beyond_those_A": 2.95, "Voronoi_volume_A3": 11.5, "Bader_charge_e": 0.23}, "top_over_the_lowest_form_eV": {"r²SCAN": 0.5}}, {"hop": 2, "between_forms": ["E", "G"], "atoms_that_move_A": [["Cu", 2.11], ["Cu", 2.1], ["Si", 1.96], ["Cu", 1.8], ["Cu", 1.62]], "Si_at_the_top": {"height_A": 0.9, "neighbours_A": {"Cu": [2.31, 2.34, 2.36, 2.37, 2.38, 2.47, 2.6, 2.61, 2.68, 2.69]}, "next_atom_beyond_those_A": 2.94, "Voronoi_volume_A3": 11.5, "Bader_charge_e": 0.22}, "top_over_its_two_ends_eV": {"r²SCAN": [0.45, 0.27]}, "top_over_the_lowest_form_eV": {"r²SCAN": 0.5}}, {"hop": 3, "between_forms": ["one that isn't listed", "one that isn't listed"], "atoms_that_move_A": [["Cu", 2.13], ["Cu", 2.08], ["Si", 1.98], ["Cu", 1.84], ["Cu", 1.61]], "Si_at_the_top": {"height_A": 0.87, "neighbours_A": {"Cu": [2.31, 2.34, 2.36, 2.36, 2.39, 2.48, 2.59, 2.63, 2.68, 2.7]}, "next_atom_beyond_those_A": 2.91, "Voronoi_volume_A3": 11.5, "Bader_charge_e": 0.22}, "top_over_the_lowest_form_eV": {"r²SCAN": 0.51}}, {"hop": 4, "between_forms": ["F", "D"], "atoms_that_move_A": [["Cu", 2.14], ["Cu", 2.14], ["Si", 2.03], ["Cu", 1.82], ["Cu", 1.75]], "Si_at_the_top": {"height_A": 0.89, "neighbours_A": {"Cu": [2.32, 2.34, 2.36, 2.36, 2.38, 2.47, 2.6, 2.62, 2.68, 2.69]}, "next_atom_beyond_those_A": 2.92, "Voronoi_volume_A3": 11.5, "Bader_charge_e": 0.22}, "top_over_its_two_ends_eV": {"r²SCAN": [0.29, 0.48]}, "top_over_the_lowest_form_eV": {"r²SCAN": 0.52}}], "lowest_route_along_[310]": {"hops_in_a_repeat": 6, "repeat_A": {"[310]": 5.65, "[-130]": 0.0}, "highest_hop": 3, "migration_barrier_eV": {"r²SCAN": 0.51, "PBEsol": 0.48, "RPBE": 0.49}}, "lowest_route_along_[-130]": {"highest_hop": 4, "migration_barrier_eV": {"r²SCAN": 0.52, "PBEsol": 0.49, "RPBE": 0.5}}}], "result": {"in the perfect crystal": {"carried_in_r²SCAN_by": "Si in place of Cu, with one Cu vacancy", "activation_energy_eV": {"r²SCAN": 1.82, "PBEsol": 1.87, "RPBE": 1.56}}, "along [310]": {"carried_in_r²SCAN_by": "Si as an interstitial, or on a site beside an interstitial Cu atom", "activation_energy_eV": {"r²SCAN": 0.86, "PBEsol": 0.9, "RPBE": 0.75}}, "along [-130]": {"carried_in_r²SCAN_by": "Si as an interstitial, or on a site beside an interstitial Cu atom", "activation_energy_eV": {"r²SCAN": 0.88, "PBEsol": 0.92, "RPBE": 0.76}}, "segregation_energy_eV_negative_if_bound": {"r²SCAN": -0.14, "PBEsol": -0.15, "RPBE": -0.14}, "easiest_top_over_the_lowest_state_in_the_perfect_crystal_eV": {"r²SCAN": 0.73, "PBEsol": 0.75, "RPBE": 0.62}, "easiest_direction_less_the_perfect_crystal_eV": {"r²SCAN": -0.95, "PBEsol": -0.96, "RPBE": -0.81}, "agreement": "The methods agree on the sign. In r²SCAN, PBEsol and RPBE the activation energy is lower along the boundary. They span 0.15 eV, or 16% of the largest.", "with_the_segregation_energy_counted": {"about": "That difference plus the segregation energy is the change in the activation energy of the flux of Si, while it's dilute and in equilibrium with the perfect crystal. A strongly bound one soon fills its sites, and then gains less.", "easiest_direction_less_the_perfect_crystal_eV": {"r²SCAN": -1.09, "PBEsol": -1.11, "RPBE": -0.94}, "agreement": "The methods agree on the sign. In r²SCAN, PBEsol and RPBE that flux has a lower activation energy along the boundary. They span 0.17 eV, or 15% of the largest."}, "log10_rates": {"about": "The common logarithm of (kT/h) exp(−E/kT), per second, with that activation energy as E. The prefactor is assumed, and entropies and correlation are left out, so it may be off by a few powers of ten.", "at_100_C": {"easiest direction": {"r²SCAN": 1.3, "PBEsol": 0.7, "RPBE": 2.8, "spread": 2.1}, "perfect crystal": {"r²SCAN": -11.7, "PBEsol": -12.4, "RPBE": -8.2, "spread": 4.2}}, "at_400_C": {"easiest direction": {"r²SCAN": 6.7, "PBEsol": 6.4, "RPBE": 7.5, "spread": 1.1}, "perfect crystal": {"r²SCAN": -0.5, "PBEsol": -0.9, "RPBE": 1.5, "spread": 2.4}}}}, "structures": {"of": "Si as an interstitial, or on a site beside an interstitial Cu atom, at the boundary, relaxed in r²SCAN", "cell_A": [[5.6536, 5.6536, 0.0], [-5.6536, 5.6536, 0.0], [-2.8221, -0.5261, 27.4167]], "boundary_at_z_A": 13.71, "symbols": "Cu Cu Cu Cu Cu Cu Cu Cu Cu Cu Cu Cu Cu Cu Cu Cu Cu Cu Cu Cu Cu Cu Cu Cu Cu Cu Cu Cu Cu Cu Cu Cu Cu Cu Cu Cu Cu Cu Cu Cu Cu Cu Cu Cu Cu Cu Cu Cu Cu Cu Cu Cu Cu Cu Cu Cu Cu Cu Cu Cu Cu Cu Cu Cu Cu Cu Cu Cu Cu Cu Cu Cu Cu Cu Cu Cu Cu Cu Cu Cu Cu Cu Cu Cu Cu Cu Cu Cu Cu Cu Cu Cu Cu Cu Cu Cu Cu Cu Cu Cu Cu Cu Cu Cu Cu Cu Cu Cu Cu Cu Cu Cu Cu Cu Cu Cu Cu Cu Cu Cu Cu Cu Cu Cu Cu Cu Cu Cu Cu Cu Cu Cu Cu Cu Cu Cu Cu Cu Cu Cu Cu Cu Cu Cu Cu Cu Cu Cu Cu Cu Si", "lowest_form_A": [[1.96, 0.35, 0.18], [5.44, 4.82, 0.18], [0.78, 2.52, 0.18], [4.26, 1.34, 0.19], [-1.39, 2.63, 25.44], [-0.22, 4.8, 25.44], [0.78, 1.45, 25.44], [1.96, 3.62, 25.45], [-2.54, 0.31, 25.66], [0.28, 3.14, 27.38], [1.96, 6.0, 0.18], [5.44, 10.48, 0.18], [0.78, 8.18, 0.18], [4.26, 7.0, 0.19], [-1.39, 8.29, 25.44], [-0.22, 10.46, 25.44], [0.78, 7.11, 25.44], [1.96, 9.28, 25.45], [-2.54, 5.96, 25.66], [0.28, 8.8, 27.38], [1.45, 4.2, 1.91], [2.56, 1.98, 1.92], [3.68, 5.32, 1.91], [4.79, 3.09, 1.92], [0.3, 0.82, 1.98], [-0.26, 4.75, 3.71], [4.25, 1.36, 3.71], [0.87, 2.5, 3.71], [2.01, 0.23, 3.71], [3.13, 3.62, 3.72], [0.31, 0.77, 5.48], [2.57, 1.9, 5.5], [4.83, 3.03, 5.49], [1.45, 4.16, 5.5], [3.7, 5.3, 5.5], [4.29, 1.32, 7.27], [2.02, 0.17, 7.27], [0.88, 2.45, 7.28], [3.15, 3.58, 7.29], [-0.23, 4.71, 7.27], [2.58, 1.85, 9.01], [3.76, 5.25, 9.05], [1.45, 4.12, 9.08], [-0.78, 3.0, 9.06], [0.33, 0.69, 9.06], [-0.26, 4.81, 10.95], [3.23, 3.49, 10.75], [0.89, 2.25, 10.82], [2.09, 0.11, 10.82], [4.24, 1.3, 10.79], [1.43, 5.96, 13.1], [-0.58, 3.09, 12.66], [-1.03, 0.83, 13.1], [3.69, 4.32, 13.0], [2.59, 1.88, 12.76], [-0.37, 4.92, 14.68], [0.75, 1.6, 14.72], [1.89, 3.82, 14.68], [3.02, 0.48, 14.79], [1.37, -0.13, 16.58], [0.23, 3.25, 16.55], [-0.88, 0.99, 16.6], [3.59, 4.36, 16.59], [2.46, 2.13, 16.56], [3.07, 0.41, 18.36], [0.81, 1.54, 18.37], [1.92, 3.79, 18.37], [-1.44, 2.67, 18.37], [-0.33, 4.92, 18.36], [2.51, 2.07, 20.15], [-2.01, 4.34, 20.14], [1.38, -0.19, 20.15], [-0.89, 0.95, 20.14], [0.25, 3.2, 20.16], [3.09, 0.35, 21.92], [1.97, 3.75, 21.93], [0.82, 1.48, 21.93], [-1.45, 2.62, 21.93], [-0.3, 4.88, 21.93], [0.27, 3.16, 23.66], [-0.89, 0.88, 23.72], [-2.0, 4.31, 23.72], [1.43, -0.23, 23.72], [2.54, 2.0, 23.72], [1.45, 9.86, 1.91], [2.56, 7.63, 1.92], [3.68, 10.97, 1.91], [4.79, 8.75, 1.92], [0.29, 6.47, 1.97], [-0.26, 10.4, 3.71], [4.25, 7.02, 3.71], [0.87, 8.15, 3.71], [2.01, 5.88, 3.71], [3.13, 9.28, 3.72], [0.32, 6.42, 5.48], [2.58, 7.56, 5.49], [4.84, 8.69, 5.49], [1.45, 9.82, 5.48], [3.71, 10.95, 5.5], [4.28, 6.97, 7.28], [2.02, 5.84, 7.28], [0.89, 8.1, 7.26], [3.15, 9.23, 7.28], [-0.24, 10.35, 7.26], [2.57, 7.51, 9.04], [3.74, 10.9, 9.04], [1.44, 9.76, 9.1], [-0.75, 8.66, 9.06], [0.33, 6.39, 9.07], [-0.23, 10.38, 11.02], [3.16, 9.18, 10.79], [0.9, 7.98, 10.94], [2.13, 5.79, 10.83], [4.26, 6.99, 10.81], [1.15, 11.18, 13.01], [0.27, 8.93, 13.05], [-0.78, 6.76, 13.06], [3.43, 10.5, 12.78], [2.63, 8.02, 12.87], [-0.35, 10.57, 14.87], [0.81, 7.32, 14.91], [1.97, 9.54, 14.78], [3.05, 6.09, 14.89], [-1.5, 8.34, 14.82], [1.33, 5.49, 16.56], [0.23, 8.93, 16.63], [-0.92, 6.63, 16.56], [3.64, 10.05, 16.57], [2.5, 7.79, 16.63], [3.06, 6.05, 18.35], [0.79, 7.17, 18.36], [1.94, 9.46, 18.38], [-1.47, 8.31, 18.36], [-0.33, 10.59, 18.37], [2.51, 7.72, 20.13], [-2.01, 9.99, 20.14], [1.38, 5.46, 20.14], [-0.88, 6.6, 20.15], [0.24, 8.86, 20.14], [3.08, 6.01, 21.91], [1.96, 9.4, 21.92], [0.83, 7.13, 21.92], [-1.44, 8.27, 21.93], [-0.31, 10.54, 21.92], [0.27, 8.81, 23.65], [-0.88, 6.54, 23.72], [-2.0, 9.96, 23.72], [1.43, 5.43, 23.72], [2.54, 7.65, 23.71], [-1.52, 2.68, 14.84], [1.51, 3.9, 12.28]], "top_of_the_easiest_route_A": [[1.96, 0.35, 0.18], [5.44, 4.82, 0.18], [0.78, 2.52, 0.18], [4.26, 1.34, 0.19], [-1.39, 2.63, 25.44], [-0.22, 4.8, 25.44], [0.78, 1.45, 25.44], [1.96, 3.62, 25.45], [-2.54, 0.31, 25.66], [0.28, 3.14, 27.38], [1.96, 6.0, 0.18], [5.44, 10.48, 0.18], [0.78, 8.18, 0.18], [4.26, 7.0, 0.19], [-1.39, 8.29, 25.44], [-0.22, 10.46, 25.44], [0.78, 7.11, 25.44], [1.96, 9.28, 25.45], [-2.54, 5.96, 25.66], [0.28, 8.8, 27.38], [1.45, 4.22, 1.91], [2.56, 1.99, 1.91], [3.68, 5.33, 1.91], [4.79, 3.11, 1.92], [0.3, 0.83, 1.98], [-0.26, 4.77, 3.7], [4.25, 1.39, 3.7], [0.87, 2.53, 3.71], [2.01, 0.26, 3.71], [3.13, 3.65, 3.72], [0.32, 0.82, 5.48], [2.58, 1.94, 5.49], [4.84, 3.07, 5.5], [1.45, 4.21, 5.49], [3.71, 5.34, 5.5], [4.29, 1.36, 7.27], [2.03, 0.24, 7.27], [0.89, 2.5, 7.27], [3.15, 3.62, 7.28], [-0.24, 4.76, 7.27], [2.6, 1.9, 9.06], [3.76, 5.32, 9.0], [1.44, 4.17, 9.06], [-0.79, 3.08, 9.06], [0.37, 0.8, 9.06], [-0.28, 4.79, 11.04], [3.18, 3.6, 10.79], [0.94, 2.45, 10.85], [2.11, 0.19, 10.95], [4.28, 1.39, 10.88], [1.12, 6.44, 12.72], [0.29, 0.63, 12.62], [3.68, 5.37, 12.59], [2.45, 1.95, 12.86], [-0.21, 4.83, 14.68], [0.75, 1.56, 14.79], [1.98, 3.72, 14.84], [2.92, 0.35, 14.84], [-1.48, 2.63, 14.87], [1.3, -0.21, 16.57], [0.23, 3.19, 16.61], [-0.92, 0.9, 16.55], [3.63, 4.34, 16.57], [2.47, 2.04, 16.63], [3.06, 0.34, 18.37], [0.78, 1.47, 18.37], [1.93, 3.74, 18.37], [-1.46, 2.6, 18.36], [-0.33, 4.87, 18.38], [2.5, 2.03, 20.14], [-2.02, 4.29, 20.14], [1.37, -0.23, 20.15], [-0.89, 0.9, 20.15], [0.24, 3.16, 20.15], [3.08, 0.32, 21.92], [1.96, 3.72, 21.93], [0.82, 1.45, 21.93], [-1.45, 2.59, 21.93], [-0.31, 4.85, 21.93], [0.27, 3.14, 23.66], [-0.89, 0.87, 23.72], [-2.0, 4.3, 23.72], [1.43, -0.24, 23.72], [2.54, 1.98, 23.72], [1.45, 9.87, 1.91], [2.56, 7.64, 1.91], [3.68, 10.99, 1.91], [4.79, 8.76, 1.91], [0.3, 6.49, 1.97], [-0.26, 10.43, 3.71], [4.26, 7.04, 3.71], [0.87, 8.18, 3.71], [2.01, 5.91, 3.71], [3.13, 9.3, 3.72], [0.32, 6.47, 5.48], [2.58, 7.6, 5.5], [4.84, 8.73, 5.49], [1.45, 9.86, 5.49], [3.71, 10.99, 5.48], [4.3, 7.03, 7.27], [2.01, 5.88, 7.28], [0.89, 8.14, 7.27], [3.16, 9.3, 7.27], [-0.22, 10.41, 7.26], [2.6, 7.59, 9.02], [3.74, 10.98, 9.09], [1.47, 9.85, 9.06], [-0.78, 8.69, 9.04], [0.32, 6.42, 9.08], [-0.24, 10.4, 10.77], [3.13, 9.25, 10.8], [0.91, 8.09, 10.86], [2.12, 5.87, 10.7], [4.33, 7.05, 10.83], [1.31, 9.76, 12.6], [-0.89, 8.86, 12.62], [-1.08, 6.58, 13.22], [3.62, 10.14, 13.01], [2.98, 7.8, 12.81], [-0.35, 10.51, 14.61], [0.74, 7.24, 14.88], [1.95, 9.38, 14.85], [2.93, 6.05, 14.76], [-1.53, 8.27, 14.87], [1.35, 5.44, 16.58], [0.2, 8.87, 16.6], [-0.92, 6.54, 16.57], [3.63, 9.98, 16.59], [2.48, 7.7, 16.62], [3.06, 6.0, 18.37], [0.79, 7.13, 18.36], [1.92, 9.4, 18.36], [-1.46, 8.26, 18.36], [-0.35, 10.53, 18.39], [2.5, 7.69, 20.14], [-2.02, 9.94, 20.15], [1.37, 5.43, 20.15], [-0.89, 6.56, 20.15], [0.24, 8.81, 20.15], [3.08, 5.98, 21.92], [1.96, 9.37, 21.93], [0.82, 7.1, 21.93], [-1.45, 8.24, 21.93], [-0.31, 10.51, 21.93], [0.27, 8.8, 23.66], [-0.89, 6.52, 23.72], [-2.0, 9.95, 23.72], [1.43, 5.41, 23.72], [2.54, 7.64, 23.72], [1.58, 4.19, 12.54], [-0.31, 2.88, 12.84]]}, "notes_on_the_results": {"doubts": ["For Si in place of Cu, with one Cu vacancy, at the boundary: at its highest point in either direction the two sides have sheared by 0.4 Å, which one defect couldn't do to a wide boundary, so that barrier may depend on the cell's width.", "For Si as an interstitial, or on a site beside an interstitial Cu atom, at the boundary: its highest hop along [310] moves 5 atoms at once, by 9.6 Å in all, in a cell only 8.0 Å wide, so its barrier may depend on that width.", "For Si as an interstitial, or on a site beside an interstitial Cu atom, at the boundary: its highest hop along [-130] moves 5 atoms at once, by 9.9 Å in all, in a cell only 8.0 Å wide, so its barrier may depend on that width."]}, "run_times": ["search for forms and paths on the learned potential PET-MAD, 28 runs (107 to 151 atoms): 2 to 3,763 s each on 8 vCPUs (AMD EPYC, AMD EPYC 9755, Intel Xeon).", "search for forms and paths on the learned potential PET-MAD, 3 runs (149 to 151 atoms): 48 to 10,584 s each on 16 vCPUs (AMD EPYC, AMD EPYC 9755, Intel Xeon).", "force constants on the learned potential PET-MAD, from which DFT's optimiser starts, 47 runs (149 to 151 atoms): 45 to 238 s each on 8 vCPUs (AMD EPYC, AMD EPYC 9755, Intel Xeon).", "r²SCAN relaxations of forms, paths and saddles in the DFT code, 56 runs (149 to 151 atoms): 9 to 144 s each on one H100.", "r²SCAN single point, with a search for lower electronic states, in the DFT code, 24 runs (149 to 151 atoms): 51 to 73 s each on one H100.", "PBEsol stresses of the perfect crystal, for its lattice, in the DFT code (1 atoms): 4 s on 16 vCPUs (AMD EPYC).", "PBEsol single point, with a search for lower electronic states, in the DFT code, 12 runs (149 to 151 atoms): 25 to 47 s each on one H100.", "RPBE stresses of the perfect crystal, for its lattice, in the DFT code (1 atoms): 5 s on 16 vCPUs (AMD EPYC).", "RPBE single point, with a search for lower electronic states, in the DFT code, 12 runs (149 to 151 atoms): 26 to 37 s each on one H100.", "r²SCAN single point, with a search for lower electronic states, in the DFT code, 6 runs (107 to 150 atoms): 30 to 59 s each on one H200.", "PBEsol single point, with a search for lower electronic states, in the DFT code (150 atoms): 23 s on one H200.", "RPBE single point, with a search for lower electronic states, in the DFT code (150 atoms): 24 s on one H200.", "r²SCAN relaxations of forms, paths and saddles in the DFT code, 5 runs (107 to 108 atoms): 242 to 568 s each on 8 vCPUs (AMD EPYC, Intel Xeon).", "PBEsol single point, with a search for lower electronic states, in the DFT code, 5 runs (107 to 108 atoms): 311 to 605 s each on 8 vCPUs (AMD EPYC, Intel Xeon).", "RPBE single point, with a search for lower electronic states, in the DFT code, 5 runs (107 to 108 atoms): 339 to 707 s each on 8 vCPUs (AMD EPYC, Intel Xeon).", "r²SCAN single point, with a search for lower electronic states, in the DFT code (108 atoms): 371 s on 16 vCPUs (AMD EPYC)."]}